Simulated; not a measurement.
{"formula": "GaAlSb2", "space_group": "P-4m2", "property": "a dopant's or impurity's charge states, levels and formation energy", "of": {"defect": "As on Ga's site"}, "series": ["Guests on Ga's site in GaAlSb2 (P-4m2)", "As on Ga's site in different crystals"], "results": {"r²SCAN+rVV10": {"method": {"name": "r²SCAN+rVV10 supercell at one k-point, searched from several starting structures in PBEsol, corrected for its size, and set against HSE06's band edges, with the energies of the states that are stable or nearly so from a larger supercell of 96 atoms at four k-points", "program": "VASP 6.6.1 for the supercells and the alignment of the band edges, and our DFT code for the host's permittivities, gap in HSE06 and competing phases, with our own scripts for the search, the relaxations and the size correction", "known_error": "As it's run here, against 16 measured levels of s and p elements on a site (12 in Si or Ge), this method was 0.09 eV off on average, or 7% of the gap (34% at worst), where guessing mid-gap is 31% off. That passed our mark. It gave no value for 2 more. The tests of the method as it's run here weren't blind: the calculation, and our rules for which values count, were refined after results on those cases had been seen, though nothing was fitted to them. Formation energies were checked only for 8 interstitial 3d metals in Si, and were 0.43 eV (16%) from measured ones on average, and mostly too low.", "formation_energies": "They are VASP's, all raised by 0.02 eV, which is our DFT code's difference from it on single points at a charge of 0, each with its own elements. That is because VASP's PAW files here are lighter."}, "values": {"host_band_gap_in_HSE06_eV": 1.09, "stable_charges": [2, 1, 0], "transition_levels": [{"charges": "+2/+1", "above_valence_band_eV": 0.13, "below_conduction_band_eV": 0.96}, {"charges": "+1/0", "above_valence_band_eV": 0.52, "below_conduction_band_eV": 0.58}], "formation_energy_with_fermi_level_at_valence_band_top_eV": {"+2": 1.36, "+1": 1.49, "0": 2.0, "-1": 3.5, "-2": 5.1}, "formation_energy_with_fermi_level_in_mid_gap_eV": 2.0, "growth_for_these_energies": {"favours_the_defect": "most", "chemical_potentials_from_elements_at_0_K_eV": {"As": -0.74, "Ga": -0.41}, "in_equilibrium_with": ["elemental Sb", "solid GaSb from the Materials Project", "solid AlSb from the Materials Project", "solid AlAs from the Materials Project"]}, "unpaired_electrons": {"+2": 0, "+1": 1, "0": 0}, "capture_of_a_carrier": {"check_of_the_relaxation_energy": {"method": "r²SCAN+rVV10 in VASP, on its own structures, corrected for each cell's size", "in_the_first_supercell_at_one_k_point_eV": 0.08, "in_96_atoms_with_four_k_points_eV": 0.06}, "charge_before": 1, "captures": "electron", "zero_phonon_line_eV": 0.58, "relaxation_energy_eV": 0.08, "mean_phonon_energy_meV": null, "huang_rhys_factor": null, "classical_barrier_to_nonradiative_capture_eV": null, "emission_peak_if_radiative_eV": 0.49, "emission_width_at_300_K_eV": 0.16}}, "bader_charges": {"method": "Bader's partition of r²SCAN+rVV10's density in our DFT code, on VASP's structures and spins, in units of e. They are usually much smaller than formal charges.", "by_the_cell's_charge": {"+2": {"guest": -0.33, "atom_that_it_replaces": 0.4, "nearest_neighbours": [{"element": "Sb", "count": 4, "mean_charge": -0.74, "in_the_perfect_crystal": -1.12}]}, "+1": {"guest": -0.23, "atom_that_it_replaces": 0.4, "nearest_neighbours": [{"element": "Sb", "count": 4, "mean_charge": -0.87, "in_the_perfect_crystal": -1.12}]}, "0": {"guest": -0.13, "atom_that_it_replaces": 0.4, "nearest_neighbours": [{"element": "Sb", "count": 4, "mean_charge": -1.0, "in_the_perfect_crystal": -1.12}]}}}, "second_code": {"method": "Our DFT code repeated the stable states in r²SCAN+rVV10 as single points on VASP's structures and spins, with its own PAW files and its own energies of the elements. It then searched each for a lower electronic state, with the spin free and the atoms held. The structures, the band edges, any change in a larger supercell and any hydrogen-like estimate are taken from the first calculation, so those aren't checked.", "levels_above_valence_band": {"(+2/+1)": {"VASP_eV": 0.13, "dft_eV": 0.14, "difference_as_percent_of_the_gap": 0.5}, "(+1/0)": {"VASP_eV": 0.52, "dft_eV": 0.53, "difference_as_percent_of_the_gap": 1.2}}, "formation_energy_from_the_elements_in_mid_gap": {"VASP_eV": 1.66, "dft_eV": 1.68, "difference_as_percent": 1.4}, "search_by_charge": {"+2": "It found no state more than 0.05 eV lower.", "+1": "It found no state more than 0.05 eV lower.", "0": "It found no state more than 0.05 eV lower."}}, "g0w0": {"method": "Our DFT code ran G₀W₀ from r²SCAN, without spin–orbit coupling, on the host's own cell, with a k-mesh of 5×5×3, and on the defect's closed shells, with the supercell's 48 sites and one k-point. A closed shell's quasiparticle gives the level with the atoms held, and our own code corrects that for the cell's size, taking its charge as a point. VASP's energy of the relaxation that follows is added where an electron leaves, and subtracted where one arrives. A level that takes several electrons at once is the mean of its steps. These levels weren't converged in the cell's size or checked against measurements, and a d or f level can depend strongly on the functional from which G₀W₀ starts.", "host's_gap_eV": 1.2, "levels": {"(+2/+1)": {"r²SCAN+rVV10's_level_as_percent_of_HSE06's_gap": 12, "G₀W₀'s_level_above_its_valence_band_eV": 0.17, "as_percent_of_its_gap": 14, "steps": [{"from_charge": 2, "to_charge": 1, "G₀W₀'s_level_with_the_atoms_held_eV": 0.25, "r²SCAN+rVV10's_relaxation_energy_eV": 0.08}]}, "(+1/0)": {"r²SCAN+rVV10's_level_as_percent_of_HSE06's_gap": 47, "G₀W₀'s_level_above_its_valence_band_eV": 0.56, "as_percent_of_its_gap": 47, "steps": [{"from_charge": 0, "to_charge": 1, "G₀W₀'s_level_with_the_atoms_held_eV": 0.51, "r²SCAN+rVV10's_relaxation_energy_eV": 0.07, "change_in_a_larger_supercell_eV": -0.01}]}}}}, "HSE06": {"method": {"name": "HSE06 supercell at one k-point, with the atoms relaxed from where r²SCAN+rVV10 left them after a search in PBEsol, and corrected for its size, with r²SCAN+rVV10's changes of energy in a larger supercell of 96 atoms at four k-points", "program": "Our DFT code, after the semilocal runs in VASP 6.6.1, with our own scripts for the search, the relaxations and the size correction", "known_error": "As it's run here, against 18 measured levels of s and p elements on a site (13 in Si or Ge), this method was 0.08 eV off on average, or 9% of the gap (36% at worst), and mostly too high, where guessing mid-gap is 32% off. That passed our mark. The tests of the method as it's run here weren't blind: the calculation, and our rules for which values count, were refined after results on those cases had been seen, though nothing was fitted to them."}, "values": {"host_band_gap_eV": 1.09, "stable_charges": [2, 1, 0], "transition_levels": [{"charges": "+2/+1", "above_valence_band_eV": 0.14, "below_conduction_band_eV": 0.95}, {"charges": "+1/0", "above_valence_band_eV": 0.51, "below_conduction_band_eV": 0.58}], "capture_of_a_carrier": {"check_of_the_relaxation_energy": {"method": "r²SCAN+rVV10 in VASP, on its own structures, corrected for each cell's size", "in_the_first_supercell_at_one_k_point_eV": 0.08, "in_96_atoms_with_four_k_points_eV": 0.06}, "charge_before": 1, "captures": "electron", "zero_phonon_line_eV": 0.58, "relaxation_energy_eV": 0.07, "mean_phonon_energy_meV": null, "huang_rhys_factor": null, "classical_barrier_to_nonradiative_capture_eV": null, "emission_peak_if_radiative_eV": 0.51, "emission_width_at_300_K_eV": 0.14}}}, "DD-RSH-CAM": {"method": {"name": "DD-RSH-CAM supercell at one k-point, with the atoms relaxed from where r²SCAN+rVV10 left them after a search in PBEsol, and corrected for its size, with r²SCAN+rVV10's changes of energy in a larger supercell of 96 atoms at four k-points", "program": "Our DFT code, after the semilocal runs in VASP 6.6.1, with our own scripts for the search, the relaxations and the size correction", "known_error": "As it's run here, against 16 measured levels of s and p elements on a site (13 in Si or Ge), this method was 0.10 eV off on average, or 10% of the gap (42% at worst), and mostly too high, where guessing mid-gap is 31% off. That passed our mark. It gave no value for 2 more. The tests of the method as it's run here weren't blind: the calculation, and our rules for which values count, were refined after results on those cases had been seen, though nothing was fitted to them."}, "values": {"host_band_gap_eV": 1.16, "stable_charges": [2, 1, 0], "transition_levels": [{"charges": "+2/+1", "above_valence_band_eV": 0.17, "below_conduction_band_eV": 1.0}, {"charges": "+1/0", "above_valence_band_eV": 0.52, "below_conduction_band_eV": 0.64}], "capture_of_a_carrier": {"check_of_the_relaxation_energy": {"method": "r²SCAN+rVV10 in VASP, on its own structures, corrected for each cell's size", "in_the_first_supercell_at_one_k_point_eV": 0.08, "in_96_atoms_with_four_k_points_eV": 0.06}, "charge_before": 1, "captures": "electron", "zero_phonon_line_eV": 0.64, "relaxation_energy_eV": 0.08, "mean_phonon_energy_meV": null, "huang_rhys_factor": null, "classical_barrier_to_nonradiative_capture_eV": null, "emission_peak_if_radiative_eV": 0.56, "emission_width_at_300_K_eV": 0.15}}}}, "agreement": "The functionals r²SCAN+rVV10, HSE06 and DD-RSH-CAM agree that this defect can turn positive (a donor level), and that it is stable at a charge of +2, +1 and 0. A level counts here however deep it is, and needn't dope the crystal. Of the levels that can be compared, (+2/+1) differs most: r²SCAN+rVV10, HSE06 and DD-RSH-CAM put it 12%, 13% and 15% of the way up their gaps, and differ by 3% of the gap. These results aren't independent: the hybrids start from r²SCAN+rVV10's structures and spins, or from each other's, and try no other charge, and r²SCAN+rVV10 takes HSE06's band edges.", "formation_energy_from_the_elements_in_mid_gap": {"about": "The guest comes from its element at 0 K, and any atom that it replaces returns to its own, so no compound limits their chemical potentials. The Fermi level is in the middle of HSE06's gap, and each method has its own lowest charge there. The elements have r²SCAN's structures and magnetic orders in each method, but for weak moments and moves worth under 0.05 eV, and any change that r²SCAN found in a larger supercell is added in each. Unless it's noted otherwise, the r²SCAN and rev-vdW-DF2 values are VASP's, shifted by our DFT code's difference from it on single points in r²SCAN. The HSE06 value comes from the same code and supercells as its levels, with no dispersion forces. The rev-vdW-DF2 value comes from single points in VASP on r²SCAN's structures and spins, at each charge within 0.5 eV of the lowest in r²SCAN. HSE06's and rev-vdW-DF2's formation energies haven't been checked against measurements.", "r²SCAN+rVV10": {"program": "VASP, shifted towards our DFT code", "charge": 0, "energy_eV": 1.68}, "HSE06": {"program": "our DFT code", "charge": 0, "energy_eV": 1.82, "by_charge_with_fermi_level_at_valence_band_top_eV": {"+2": 1.16, "+1": 1.31, "0": 1.82}}, "rev-vdW-DF2": {"program": "VASP, shifted towards our DFT code", "charge": 0, "energy_eV": 1.44}, "agreement": {"on_the_sign": "they agree", "spread_eV": 0.38, "spread_as_percent_of_the_mean_size": 23}}, "explaining_quantities": {"about": "These are for the first supercell, and the charges that came out stable, except those whose energy is only an estimate. Each functional relaxes from the last one's structure, and stops once it's predicted to gain under 8 meV more (16 in r²SCAN, after its first step), so distances may be a few hundredths of an Å off its own minimum, or still the last one's. One k-point can split bonds that should be equal, by as much as 6% for a soft centre in a narrow gap, and so a splitting of that size doesn't show a real distortion. A guest's move off its site may be false too. Orbitals are Kohn–Sham ones at the supercell's one k-point, which misses the band edges, and count from that functional's own valence-band top with no correction for the cell's charge, so they aren't transition levels. The nearest atoms needn't all be bonded.", "host_band_edges_on_r²SCAN+rVV10's_structure_with_the_mean_potentials_aligned": {"r²SCAN+rVV10": {"valence_band_top_eV": 0.0, "conduction_band_bottom_eV": 0.73}, "HSE06": {"valence_band_top_eV": -0.23, "conduction_band_bottom_eV": 0.86}}, "host_static_permittivity_in_r²SCAN_principal_values": [13.6, 13.6, 13.6], "r²SCAN+rVV10": {"moments_and_shares": "within VASP's atomic spheres", "nearest_atoms_of_the_replaced_atom_Å": {"Sb": [2.65, 2.65, 2.65, 2.65]}, "by_charge": {"+2": {"no_atom_moved_in_this_functional": true, "nearest_atoms_Å": {"Sb": [2.7, 2.7, 2.71, 2.71]}, "guest_off_its_site_Å": 0.01, "largest_move_of_a_host_atom_Å": 0.08, "the_cell's_moment_μB": 0, "highest_filled_orbital": {"eV": -0.27, "percent_on_the_guest": 1}, "lowest_empty_orbital": {"eV": 0.26, "percent_on_the_guest": 17}}, "+1": {"no_atom_moved_in_this_functional": true, "nearest_atoms_Å": {"Sb": [2.73, 2.74, 2.74, 2.74]}, "guest_off_its_site_Å": 0.02, "largest_move_of_a_host_atom_Å": 0.12, "the_cell's_moment_μB": 1, "moment_on_the_guest_μB": 0.05, "highest_filled_orbital": {"eV": 0.16, "percent_on_the_guest": 17}, "lowest_empty_orbital": {"eV": 0.45, "percent_on_the_guest": 17}}, "0": {"no_atom_moved_in_this_functional": true, "nearest_atoms_Å": {"Sb": [2.76, 2.77, 2.77, 2.78]}, "guest_off_its_site_Å": 0.04, "largest_move_of_a_host_atom_Å": 0.16, "the_cell's_moment_μB": 0, "highest_filled_orbital": {"eV": 0.37, "percent_on_the_guest": 17}, "lowest_empty_orbital": {"eV": 1.33, "percent_on_the_guest": 15}}}}, "HSE06": {"moments_and_shares": "Hirshfeld's and Voronoi's, in our DFT code", "nearest_atoms_of_the_replaced_atom_Å": {"Sb": [2.65, 2.65, 2.66, 2.66]}, "by_charge": {"+2": {"nearest_atoms_Å": {"Sb": [2.68, 2.69, 2.7, 2.7]}, "guest_off_its_site_Å": 0.01, "largest_move_of_a_host_atom_Å": 0.08, "the_cell's_moment_μB": 0, "highest_filled_orbital": {"eV": -0.31, "percent_on_the_guest": 1}, "lowest_empty_orbital": {"eV": 0.64, "percent_on_the_guest": 11}}, "+1": {"no_atom_moved_in_this_functional": true, "nearest_atoms_Å": {"Sb": [2.74, 2.75, 2.75, 2.75]}, "guest_off_its_site_Å": 0.02, "largest_move_of_a_host_atom_Å": 0.12, "the_cell's_moment_μB": 1, "moment_on_the_guest_μB": 0.06, "highest_filled_orbital": {"eV": 0.27, "percent_on_the_guest": 10}, "lowest_empty_orbital": {"eV": 0.79, "percent_on_the_guest": 10}}, "0": {"no_atom_moved_in_this_functional": true, "nearest_atoms_Å": {"Sb": [2.76, 2.78, 2.78, 2.78]}, "guest_off_its_site_Å": 0.04, "largest_move_of_a_host_atom_Å": 0.16, "the_cell's_moment_μB": 0, "highest_filled_orbital": {"eV": 0.46, "percent_on_the_guest": 10}, "lowest_empty_orbital": {"eV": 1.7, "percent_on_the_guest": 11}}}}, "DD-RSH-CAM": {"moments_and_shares": "Hirshfeld's and Voronoi's, in our DFT code", "nearest_atoms_of_the_replaced_atom_Å": {"Sb": [2.66, 2.66, 2.66, 2.66]}, "by_charge": {"+2": {"nearest_atoms_Å": {"Sb": [2.68, 2.69, 2.69, 2.69]}, "guest_off_its_site_Å": 0.01, "largest_move_of_a_host_atom_Å": 0.08, "the_cell's_moment_μB": 0, "highest_filled_orbital": {"eV": -0.3, "percent_on_the_guest": 1}, "lowest_empty_orbital": {"eV": 0.68, "percent_on_the_guest": 10}}, "+1": {"nearest_atoms_Å": {"Sb": [2.72, 2.73, 2.73, 2.73]}, "guest_off_its_site_Å": 0.01, "largest_move_of_a_host_atom_Å": 0.09, "the_cell's_moment_μB": 1, "moment_on_the_guest_μB": 0.07, "highest_filled_orbital": {"eV": 0.29, "percent_on_the_guest": 10}, "lowest_empty_orbital": {"eV": 0.83, "percent_on_the_guest": 10}}, "0": {"nearest_atoms_Å": {"Sb": [2.75, 2.77, 2.77, 2.77]}, "guest_off_its_site_Å": 0.04, "largest_move_of_a_host_atom_Å": 0.14, "the_cell's_moment_μB": 0, "highest_filled_orbital": {"eV": 0.46, "percent_on_the_guest": 10}, "lowest_empty_orbital": {"eV": 1.71, "percent_on_the_guest": 11}}}}}, "structure": {"host": {"relaxed_in": "r²SCAN+rVV10", "relaxed_by": "our DFT code", "cell": {"a": 4.338, "c": 6.129}, "sites": [["Ga", "1a", 0, 0, 0], ["Al", "1c", 0.5, 0.5, 0.5], ["Sb", "2g", 0, 0.5, 0.2487]], "starting_structure": "an ordered model of a disordered alloy, made by putting other elements into a structure from the Materials Project or the Crystallography Open Database and relaxing it with the learned potential PET-OMat"}, "defect_in_r²SCAN+rVV10": {"supercell_vectors_Å": [[-4.338, -8.677, -6.129], [4.338, -8.677, 6.129], [-8.677, 4.338, 6.129]], "the_16_nearest_atoms_from_the_guest_by_charge_Å": {"+2": [["Sb", 0.0, 2.21, 1.54], ["Sb", -0.01, -2.21, 1.56], ["Sb", -2.23, 0.01, -1.53], ["Sb", 2.22, 0.01, -1.55], ["Al", 2.13, -2.2, -3.06], ["Al", -2.14, -2.2, -3.07], ["Al", 2.22, 2.11, 3.08], ["Al", -2.14, 2.22, -3.07], ["Al", 2.14, 2.22, -3.07], ["Al", 2.22, -2.13, 3.09], ["Al", -2.22, 2.13, 3.09], ["Ga", 4.37, -0.02, 0.05], ["Al", -2.22, -2.13, 3.09], ["Ga", -4.37, 0.0, 0.09], ["Ga", -0.01, -4.38, -0.04], ["Ga", 0.02, 4.38, -0.04]], "+1": [["Sb", -2.23, -0.01, -1.57], ["Sb", -0.02, 2.26, 1.55], ["Sb", -0.02, -2.27, 1.54], ["Sb", 2.23, -0.02, -1.6], ["Al", 2.18, 2.14, 3.06], ["Al", 2.19, -2.17, 3.06], ["Ga", 4.35, -0.02, 0.02], ["Al", -2.22, 2.15, 3.07], ["Al", -2.15, 2.19, -3.09], ["Al", 2.15, 2.19, -3.1], ["Al", -2.21, -2.17, 3.06], ["Ga", -4.37, -0.02, 0.03], ["Al", -2.16, -2.21, -3.09], ["Al", 2.14, -2.22, -3.09], ["Ga", 0.0, 4.38, -0.05], ["Ga", -0.01, -4.39, -0.05]], "0": [["Sb", -2.25, -0.01, -1.6], ["Sb", -0.05, -2.3, 1.54], ["Sb", 2.24, -0.01, -1.64], ["Sb", -0.05, 2.3, 1.55], ["Ga", 4.32, 0.0, 0.01], ["Al", 2.14, -2.19, 3.05], ["Al", 2.14, 2.19, 3.06], ["Al", -2.22, 2.19, 3.06], ["Al", -2.22, -2.19, 3.06], ["Ga", -4.37, -0.01, -0.02], ["Al", 2.14, 2.19, -3.11], ["Ga", -0.04, 4.37, -0.04], ["Al", 2.14, -2.2, -3.11], ["Al", -2.19, 2.18, -3.1], ["Ga", -0.02, -4.38, -0.04], ["Al", -2.19, -2.2, -3.1]]}}}, "notes": {"on all the methods": ["Charges from +2 to −2 were calculated, in a supercell of 48 atoms whose images lie 11.5 Å apart. There, at one mean-value k-point, away from Γ, VASP relaxed 46 defect structures with PBEsol, and then, with r²SCAN+rVV10, the best at each charge that the defect held. A relaxation stops, often at its first step in the second functional, once it is predicted to gain under 4 meV more in the first or 8 meV in the second (16 after its first step), and that gain is counted. One that runs out of steps may have up to 50 meV left. The size correction (after Kumagai and Oba) uses a static permittivity of 13.6. Of the structures in PBEsol, 24 began from random distortions, at charges of +2, +1, 0 and −1. Where PBEsol left other forms near the best there, the lowest few were relaxed in r²SCAN+rVV10 too. Last, two in PBEsol began from the best structure of a nearby charge. That stage found no clearly lower state that is counted.", "That near the valence-band top, and at so high a charge, (+2/+1) may not lie in the gap at all, given the error of the correction for the cell's size.", "Only the nearest neighbours are listed, so longer bonds may be left out.", "Every value leaves out spin–orbit coupling, which in r²SCAN+rVV10 narrows the host's gap by 0.21 eV (28%).", "The host was relaxed with its symmetry kept. On a coarser k-mesh that both codes took, VASP's gap with the supercell's PAW files differs from our DFT code's in HSE06 by +0.032 eV (+2.9%), and in DD-RSH-CAM by +0.132 eV (+11.2%). The conduction-band bottom is set by our DFT code's gap, so depths below it from VASP's cells would change by as much against VASP's own.", "DD-RSH-CAM's share of exact exchange comes from the electronic permittivity in r²SCAN, and wasn't made self-consistent. Fitted to the screening in the random-phase approximation on r²SCAN's bands, its inverse range is 1.15 Å⁻¹.", "The search can still miss a lower structure. In 91 settled defects of a random sample, twelve further random starting structures at each charge that they held lowered the least energy at some Fermi level by over 0.1 eV in 11, in r²SCAN's first supercell. The median of those falls was 0.4 eV (17% of the gap), and the largest 1.9 eV. Counting unstable charges too, 27 of 424 states fell by over 0.1 eV. This record's values include no such further random structures.", "To scale any error here, 0.1 eV is 9.1% of this crystal's gap in HSE06. The tests and other runs of ours that the methods' notes cite mostly used earlier builds of the programs."], "on r²SCAN+rVV10": ["Aligned by the mean electrostatic potential, HSE06's valence-band top lies 0.23 eV below r²SCAN+rVV10's, and its conduction-band bottom 0.13 eV above r²SCAN+rVV10's, whose gap is 0.73 eV with the supercell's settings. Unless it is said below, a deep level stays put while those edges move, so its depth changes by that edge's shift.", "With r²SCAN+rVV10, VASP also relaxed the states that are stable or nearly so in a larger supercell, of 96 atoms whose images lie 15.0 Å apart, and corrected them likewise. That changed their energies by −0.01 eV at +2, 0.00 eV at +1 and −0.02 eV at 0. In that cell they and the perfect crystal were last relaxed with four k-points in place of one, which by itself changed their energies by up to 0.13 eV. The results include those changes, while the structures and the relaxation that follows a capture are the first cell's. Any other charge takes the change of the nearest one that was repeated. Counting from the valence-band top, the first cell alone gave (+2/+1) at 0.13 eV; (+1/0) at 0.53 eV.", "No negative state was found to be stable in the gap (though the crossing (0/−1) lies only 0.40 eV inside the conduction band).", "At a charge of +2, it has 4 Sb at 2.70 Å, where Ga had 4 Sb at 2.65 Å. At a charge of +1, with one unpaired electron and 73% of the atoms' spin on four Sb and one As, it has 4 Sb at 2.74 Å, where Ga had 4 Sb at 2.65 Å. At a charge of 0, it has 4 Sb at 2.77 Å, where Ga had 4 Sb at 2.65 Å.", "These energies put the crystal 4 meV per atom above its competing phases of other formulas, which is within the functional's error, so it is taken as level with them, which narrows the chemical potentials' range or fixes them.", "At a charge of +1 the defect can capture an electron from the conduction-band bottom, which frees 0.58 eV. The atoms then move, by 1.6 amu^½ Å in mass-weighted distance, and give 0.08 eV to phonons, so the emission peaks at 0.49 eV. They relax too little within the cell for the phonons' energy to be told from noise, but by a classical estimate the band is 0.16 eV wide at half its height at 300 K. As it came, that energy is 25 meV, for a Huang–Rhys factor of 3.3, which is only for information. The two states' parabolas cross 0.71 eV up, which is the classical barrier to capture without light. Any error in HSE06's gap passes into these energies. With so little relaxation the barrier can't be told from noise either. In our tests of an earlier version of this method in GaN, emission peaks were 0.15 to 0.9 eV too low, or 4 to 26% of its gap.", "The level (+2/+1) lies inside r²SCAN's own valence band, and would leave the gap if it moved with that edge to HSE06's.", "The chemical potentials rest on energies at 0 K in r²SCAN+rVV10, by our DFT code, of the elements, the host and any competing phases, each relaxed within its symmetry and searched for lower magnetic states in small cells. Those phases were picked from lists of known and predicted crystals by earlier calculations and learned potentials' estimates, so one may have been missed. Unmeasured cells that seem to be only the host with a little of the guest weren't counted."], "on HSE06": ["Our DFT code then relaxed the perfect cell and five of the defect's structures in HSE06, on the same lattice but without dispersion forces. The perfect cell's atoms moved by up to 0.01 Å, which gained 0.00 eV, and the defect's structures were given the same moves beforehand. The valence-band top and the gap of 1.09 eV are HSE06's by our DFT code for the crystal's own cell, whose atoms were relaxed likewise, but on a k-mesh and with its symmetry kept. That hardly changed the gap.", "At each structure's end our DFT code searched for a lower electronic state, with the net spin free. The atoms were held in that search, so it can miss a state that is lower only once they have moved. For the states that count it found none more than 0.03 eV lower.", "With r²SCAN+rVV10, VASP also relaxed the states that are stable or nearly so in a larger supercell, of 96 atoms whose images lie 15.0 Å apart, and corrected them likewise. That changed their energies by −0.01 eV at +2, 0.00 eV at +1 and −0.02 eV at 0. In that cell they and the perfect crystal were last relaxed with four k-points in place of one, which by itself changed their energies by up to 0.13 eV. HSE06 wasn't run in that cell, and its energies at those charges are given the same changes. Any other charge takes the change of the nearest one that was repeated.", "As the Fermi level rises through the gap, the defect's charge goes from +2 to +1, then 0. (+2/+1) lies 0.14 eV above the valence-band top and 0.95 eV below the conduction-band bottom. (+1/0) lies 0.51 eV above the valence-band top and 0.58 eV below the conduction-band bottom. No negative state was found to be stable in the gap (though the crossing (0/−1) lies only 0.43 eV inside the conduction band).", "Counting from the valence-band top, the study from r²SCAN+rVV10's energies, in the same gap, has (+2/+1) at 0.13 eV; (+1/0) at 0.52 eV.", "At a charge of +2, it has 4 Sb at 2.69 Å, where Ga had 4 Sb at 2.65 Å. At a charge of +1, with one unpaired electron and 57% of the atoms' spin on four Sb, it has 4 Sb at 2.74 Å, where Ga had 4 Sb at 2.65 Å. At a charge of 0, it has 4 Sb at 2.77 Å, where Ga had 4 Sb at 2.65 Å.", "The defect's own relaxation in HSE06 gained 0.01 eV at +2, 0.00 eV at +1, 0.00 eV at 0, 0.01 eV at −1 and 0.01 eV at −2.", "At a charge of +1 the defect can capture an electron from the conduction-band bottom, which frees 0.58 eV. The atoms then move, by 1.6 amu^½ Å in mass-weighted distance, and give 0.07 eV to phonons, so the emission peaks at 0.51 eV. They relax too little within the cell for the phonons' energy to be told from noise, but by a classical estimate the band is 0.14 eV wide at half its height at 300 K. As it came, that energy is 27 meV, for a Huang–Rhys factor of 2.8, which is only for information. The two states' parabolas cross 0.89 eV up, which is the classical barrier to capture without light. Any error in HSE06's gap passes into these energies. With so little relaxation the barrier can't be told from noise either. This hybrid's light, as it's calculated here, wasn't checked against measurement."], "on DD-RSH-CAM": ["Our DFT code then relaxed the perfect cell and five of the defect's structures in DD-RSH-CAM, on the same lattice but without dispersion forces. The perfect cell's atoms moved by up to 0.02 Å, which gained 0.02 eV, and the defect's structures were given the same moves beforehand. The valence-band top and the gap of 1.16 eV are DD-RSH-CAM's by our DFT code for the crystal's own cell, whose atoms were relaxed likewise, but on a k-mesh and with its symmetry kept. That narrowed the gap by 0.01 eV. DD-RSH-CAM's share of exact exchange falls from 100% at short range to 8% at long range, which is the inverse of the crystal's electronic permittivity, and is half way between at 0.4 Å.", "At each structure's end our DFT code searched for a lower electronic state, with the net spin free. The atoms were held in that search, so it can miss a state that is lower only once they have moved. For the states that count it found none more than 0.03 eV lower.", "With r²SCAN+rVV10, VASP also relaxed the states that are stable or nearly so in a larger supercell, of 96 atoms whose images lie 15.0 Å apart, and corrected them likewise. That changed their energies by −0.01 eV at +2, 0.00 eV at +1 and −0.02 eV at 0. In that cell they and the perfect crystal were last relaxed with four k-points in place of one, which by itself changed their energies by up to 0.13 eV. DD-RSH-CAM wasn't run in that cell, and its energies at those charges are given the same changes. Any other charge takes the change of the nearest one that was repeated.", "As the Fermi level rises through the gap, the defect's charge goes from +2 to +1, then 0. (+2/+1) lies 0.17 eV above the valence-band top and 1.00 eV below the conduction-band bottom. (+1/0) lies 0.52 eV above the valence-band top and 0.64 eV below the conduction-band bottom. No negative state was found to be stable in the gap (though the crossing (0/−1) lies only 0.36 eV inside the conduction band).", "Counting from the valence-band top, the study from r²SCAN+rVV10's energies, in HSE06's gap of 1.1 eV, has (+2/+1) at 0.13 eV; (+1/0) at 0.52 eV. That puts (+2/+1) 0.96 eV and (+1/0) 0.58 eV below HSE06's conduction-band bottom.", "At a charge of +2, it has 4 Sb at 2.69 Å, where Ga had 4 Sb at 2.66 Å. At a charge of +1, with one unpaired electron and 62% of the atoms' spin on four Sb and one As, it has 4 Sb at 2.73 Å, where Ga had 4 Sb at 2.66 Å. At a charge of 0, it has 4 Sb at 2.75 to 2.77 Å, where Ga had 4 Sb at 2.66 Å.", "At a charge of −2 it can rearrange, but the best such structure that was found misses being stable by 0.72 eV where it comes nearest: it has 3 Sb at 2.69 to 2.77 Å, where Ga had 4 Sb at 2.66 Å (of which 1 Sb is now 3.33 Å away), and lies 1.1 Å off the site.", "The defect's own relaxation in DD-RSH-CAM gained 0.01 eV at +2, 0.01 eV at +1, 0.00 eV at 0, 0.01 eV at −1 and 0.01 eV at −2.", "At a charge of +1 the defect can capture an electron from the conduction-band bottom, which frees 0.64 eV. The atoms then move, by 1.6 amu^½ Å in mass-weighted distance, and give 0.08 eV to phonons, so the emission peaks at 0.56 eV. They relax too little within the cell for the phonons' energy to be told from noise, but by a classical estimate the band is 0.15 eV wide at half its height at 300 K. As it came, that energy is 26 meV, for a Huang–Rhys factor of 3.1, which is only for information. The two states' parabolas cross 0.94 eV up, which is the classical barrier to capture without light. Any error in DD-RSH-CAM's gap passes into these energies. With so little relaxation the barrier can't be told from noise either. This hybrid's light, as it's calculated here, wasn't checked against measurement."]}, "run_times": ["HSE06 single point, with a search for lower states, in our DFT code, 2 runs (48 atoms): 52 to 128 s each on 8 vCPUs (AMD EPYC).", "HSE06 relaxation, with a search for lower states, in our DFT code, 6 runs (48 atoms): 73 to 950 s each on 8 vCPUs (AMD EPYC, Intel Xeon).", "HSE06 band edges of the host in our DFT code (4 atoms): 7 s on 16 vCPUs (AMD EPYC).", "HSE06 relaxation of the host's own cell in our DFT code (4 atoms): 20 s on 8 vCPUs (Intel Xeon).", "HSE06 band edges of the host in our DFT code (4 atoms): 28 s on 8 vCPUs (Intel Xeon).", "DD-RSH-CAM single point, with a search for lower states, in our DFT code, 2 runs (48 atoms): 68 to 149 s each on 8 vCPUs (AMD EPYC).", "DD-RSH-CAM relaxation, with a search for lower states, in our DFT code, 6 runs (48 atoms): 109 to 594 s each on 8 vCPUs (AMD EPYC, Intel Xeon).", "DD-RSH-CAM band edges of the host in our DFT code (4 atoms): 7 s on 16 vCPUs (AMD EPYC).", "DD-RSH-CAM relaxation of the host's own cell in our DFT code (4 atoms): 11 s on 8 vCPUs (AMD EPYC).", "DD-RSH-CAM band edges of the host in our DFT code (4 atoms): 43 s on 8 vCPUs (Intel Xeon).", "HSE06 single point of a reference in our DFT code, 2 runs (2 to 4 atoms): 23 to 28 s each on 8 vCPUs (AMD EPYC).", "r²SCAN+rVV10 single point, with a search for lower states, in our DFT code, 4 runs (48 atoms): 37 to 87 s each on 8 vCPUs (AMD EPYC, Intel Xeon).", "r²SCAN+rVV10 single point of a reference in our DFT code, 2 runs (2 to 4 atoms): 3 to 8 s each on 8 vCPUs (AMD EPYC, Intel Xeon).", "G₀W₀ of the host in our DFT code (4 atoms): 17 s on 16 vCPUs (AMD EPYC).", "G₀W₀ of a doped supercell in our DFT code, 2 runs (48 atoms): 74 to 80 s each on 16 vCPUs (AMD EPYC)."]}